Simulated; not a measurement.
{"formula": "Sc2Rh5ZnGe2", "space_group": "P4/mbm", "property": "orbital make-up of the electronic states", "method": {"name": "r²SCAN, with Löwdin's projections of the states", "program": "our DFT code", "known_error": "In our tests on 61 crystals, our DFT code and VASP agreed within 0.05 eV on a centre and 1 point on a share nine times in ten, but another choice of orbitals often changes a share by 10 to 60% of itself, and typically moves a centre by 0.1 eV, or by 0.3 for an early metal's d and 0.7 for a metal's p."}, "notes": ["Our DFT code projects the states on free atoms' orbitals, made orthogonal by Löwdin's method, and our own script averages over energy, so counts and shares are approximate.", "A shell's centre is the mean energy of the middle 80% of its filled states, over all its element's atoms, and its marks are the means around their 10% and 90% points. Its count includes its share of the bonds, so a formally empty shell has one too.", "In our tests against measurement (in arXiv:1505.05245 and arXiv:2007.11150), r²SCAN put the d states of Zn and Cd 1.6 to 3.2 eV too high.", "Energies are from the Fermi level, and states are counted down to −12 eV, or −17 for Sc 3d, Zn 3d, Ge 4s and Ge 4p. A shell may have gaps between its marks, so its centre is a mean and needn't be a level. Weight in a distant band can pull a mark far out, and the centre too.", "Densities of states are of both spins, and are converged to about 5%, except beside narrow peaks and in dips. Those at the Fermi level are averaged over about 0.1 eV, so beside a steep edge they take in its tail.", "The rest of the states lies in shells that aren't named, such as most elements' outer s, or in no orbital, as between the atoms. Most metals' empty p shells aren't projected on, so their neighbours' counts and shares take in part of that weight.", "The d shell of Sc is wide enough to take in part of the neighbours' states, so its weight in the filled states and at the Fermi level can be too high."], "values": {"filled_shells": {"Sc 3d": {"electrons_per_atom": 1.7, "centre_eV": -2.69, "lower_mark_eV": -6.0, "upper_mark_eV": -0.6}, "Rh 4d": {"electrons_per_atom": 8.5, "centre_eV": -2.81, "lower_mark_eV": -5.0, "upper_mark_eV": -1.2}, "Zn 3d": {"electrons_per_atom": 9.9, "centre_eV": -7.07, "lower_mark_eV": -7.2, "upper_mark_eV": -6.6}, "Ge 4s": {"electrons_per_atom": 1.3, "centre_eV": -10.22, "lower_mark_eV": -11.3, "upper_mark_eV": -5.6}, "Ge 4p": {"electrons_per_atom": 2.8, "centre_eV": -4.53, "lower_mark_eV": -6.4, "upper_mark_eV": -1.5}}, "states_at_the_fermi_level_per_eV_per_atom": 0.19, "mean_states_per_eV_per_atom_in_ranges_from_the_fermi_level": {"−1.5 to 0 eV": 0.63, "−0.3 to 0 eV": 0.23, "0 to 0.3 eV": 0.24, "0 to 1.5 eV": 0.7}, "shares_at_the_fermi_level_percent": {"Rh 4d": 46, "Sc 3d": 21, "Ge 4p": 10, "Ge 4s": 3, "the rest": 21}, "states_at_the_fermi_level_per_eV_per_atom_of_its_element": {"Sc 3d": 0.2, "Rh 4d": 0.17, "Zn 3d": 0.005, "Ge 4s": 0.024, "Ge 4p": 0.093}}, "structure": {"cell": {"a": 9.446, "c": 3.46}, "sites": [["Sc", "4g", 0.1711, 0.6711, 0], ["Rh", "2c", 0, 0.5, 0.5], ["Rh", "8j", 0.0686, 0.2026, 0.5], ["Zn", "2a", 0, 0, 0], ["Ge", "4g", 0.3706, 0.8706, 0]], "relaxed_in": "r²SCAN", "starting_structure": "a calculated one from the Alexandria database"}, "ground_state": {"method": "r²SCAN", "program": "our DFT code", "energy_above_hull_meV_per_atom": 63, "magnetic_order": "none"}, "notes_on_the_results": {"notes": ["Within 1.5 eV of the Fermi level the density of states, per eV and atom and averaged over about 0.1 eV, is highest (1.15) at +1.05 eV. Within 1.5 eV of the Fermi level it is lowest (0.19) at +0.05 eV."]}, "run_times": {"this_property": ["Our DFT code, r²SCAN single point with density of states (20 atoms, 160 k-points, 931-point k-mesh for the density of states): 50 s on 16 vCPUs (Intel Xeon)."]}}